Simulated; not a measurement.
{"formula": "Cs2TlVF6", "space_group": "R-3m", "property": "electric field gradients and quadrupole couplings", "method": {"name": "r²SCAN+U (U = 1 eV on V)", "program": "dft", "known_error": "In our tests on 74 crystals, none a known magnet or with a U, 83 quadrupole couplings lay typically 10% from the measured ones, but small ones can be far off, and in four salts with nearly degenerate d orbitals Fe's Mössbauer splittings were mostly 1.6 to 3 times too large."}, "notes": ["The gradients are for atoms at rest. Vzz is the tensor's principal value of largest size. A coupling is the size of eQVzz/h, for the isotope's tabulated quadrupole moment Q (Stone, IAEA, INDC(NDS)-0833, 2021).", "Spin–orbit coupling is left out, which can move the gradients at and beside Tl. In our tests it moved some heavy elements' by next to nothing, and Bi's in Bi₂Se₃ by over half.", "We haven't compared a gradient at Tl with measurement, so the known error doesn't cover it.", "The gradients are those of the magnetic state, whose order, uneven filling of the orbitals or slight distortion can give a site a gradient or an asymmetry that the structure's symmetry forbids. Where it makes a site's atoms differ, the largest is given. An NQR line leaves out the hyperfine field of that order, which would split it.", "The remaining notes are on the crystal's structure and ground state.", "In our tests on five chlorides and bromides, the gap in r²SCAN with a U was up to 1.5 eV too narrow. We have tested no fluoride, whose gap may be several eV too narrow.", "r²SCAN+U can choose the wrong magnetic order, or give one to a crystal that really has none.", "With a U, an order of the d orbitals can distort a crystal far more than it really does."], "caution": "The crystal's structure or ground state is in some doubt; see the notes after the results.", "values": {"sites": {"Cs": {"Vzz_1e21_V_per_m2": 0.68, "asymmetry": 0.0, "isotope": "133Cs", "quadrupole_coupling_size_MHz": 0.056, "highest_NQR_line_MHz": 0.012}, "Tl": {"Vzz_1e21_V_per_m2": -0.33, "asymmetry": 0.0}, "V": {"Vzz_1e21_V_per_m2": 8.48, "asymmetry": 0.0, "isotope": "51V", "quadrupole_coupling_size_MHz": 10.7, "highest_NQR_line_MHz": 2.28}, "F": {"Vzz_1e21_V_per_m2": 5.9, "asymmetry": 0.32, "Vzz_axis": "towards a neighbouring V"}}}, "structure": {"cell": {"a": 6.513, "c": 16.058}, "sites": [["Cs", "6c", 0, 0, 0.249], ["Tl", "3a", 0, 0, 0], ["V", "3b", 0, 0, 0.5], ["F", "18h", 0.141, 0.859, 0.5702]], "relaxed_in": "r²SCAN+U (U = 1 eV on V)", "starting_structure": "a measured one from the Crystallography Open Database"}, "ground_state": {"method": "r²SCAN+U", "program": "dft", "energy_above_hull_meV_per_atom": 0, "magnetic_order": "ferromagnetic", "kind_of_order_is_decided_in_this_method": false}, "notes_on_the_results": {"notes": ["By Löwdin's projections, F's p orbital along the axis of Vzz holds 1.81 electrons, and the two across it 1.90 each on average. These counts move charge from anions to cations, so they compare only between sites with like neighbours, and to about 0.03 electron. In our tests an imbalance of under 0.2 electron followed the gradient poorly.", "The remaining notes are on the crystal's structure and ground state.", "The crystal's structure is within 0.1 Å of space group Fm-3m.", "The crystal's relaxation began in space group Fm-3m with 10 atoms in the primitive cell, and didn't keep that symmetry.", "The magnetic order is undecided, since the lowest states are too close to rank with confidence.", "The electrons with a U may settle in several states, and this is the lowest that a search found in this cell."]}, "run_times": {"this_property": ["r²SCAN+U single point with electric field gradients (10 atoms, 6×6×6 k-mesh, spin-polarised): 23 s on 4 vCPUs (AMD EPYC).", "r²SCAN+U single point (10 atoms, 6×6×6 k-mesh, spin-polarised): 27 s on 4 vCPUs (AMD EPYC).", "Together these used 3.3 vCPU-minutes."]}}